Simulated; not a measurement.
{"formula": "Y3CrO6", "space_group": "R-3", "property": "infrared spectrum", "method": {"name": "r²SCAN+U (U = 1 eV on Cr), from the harmonic vibrations at Γ and the Born charges, with those charges from Berry phases, and with the electronic permittivity in HSE06", "program": "dft", "known_error": "In our tests of r²SCAN on 200 measured infrared and Raman lines of 41 crystals, half of the frequencies were within 1.6% and nine in ten within 7%, soft ones worst, but no intensity was compared with a measurement; none of those tests was on a magnet."}, "notes": ["In our tests HSE06's electronic permittivity was 5% below the measured one in MnO, and 7 to 25% below PBEsol+U's in four oxides.", "By symmetry, the optical modes are 9Ag + 9Eg, seen in Raman spectra alone; and 10Au + 10Eu, seen in infrared spectra alone.", "Only a few kinds of bond are examined in naming a mode's motion, so it may also stretch others.", "The lines are at their harmonic, transverse frequencies. Stability away from Γ wasn't calculated. Intensities are areas, averaged over directions and for a mole of the formula as it's written. A relative one has the largest as 100, and is null where symmetry forbids the line. Brackets give the direction of the field that is absorbed. Only the main shares of the kinetic energy are given.", "The remaining notes are on the crystal's structure and ground state.", "In our tests on oxides, the gap in r²SCAN with a U missed measured ones by 0.5 eV on average, and was about as often too wide as too narrow.", "r²SCAN+U can choose the wrong magnetic order, or give one to a crystal that really has none."], "caution": "Some of these results are doubtful; see the notes after them.", "values": {"infrared_active_lines": 20, "strongest_line_cm-1": 447, "its_intensity_km_per_mol": 1617, "total_intensity_km_per_mol": 8364, "highest_polar_longitudinal_frequency_cm-1": 667, "lines": [{"frequency_cm-1": 120, "symmetry": "Eu (⊥ c)", "relative_intensity": 0, "raman_active": false, "kinetic_energy": "Y 80%, O 16%"}, {"frequency_cm-1": 132, "symmetry": "Au (∥ c)", "relative_intensity": 0, "raman_active": false, "kinetic_energy": "Y 76%"}, {"frequency_cm-1": 147, "symmetry": "Ag", "relative_intensity": null, "raman_active": true, "kinetic_energy": "Y 95%"}, {"frequency_cm-1": 167, "symmetry": "Eg", "relative_intensity": null, "raman_active": true, "kinetic_energy": "Y 94%"}, {"frequency_cm-1": 179, "symmetry": "Ag", "relative_intensity": null, "raman_active": true, "kinetic_energy": "Y 97%"}, {"frequency_cm-1": 184, "symmetry": "Eu (⊥ c)", "relative_intensity": 0, "raman_active": false, "kinetic_energy": "Y 64%, Cr 26%"}, {"frequency_cm-1": 198, "symmetry": "Au (∥ c)", "relative_intensity": 3, "raman_active": false, "kinetic_energy": "Y 66%, O 18%, Cr 16%"}, {"frequency_cm-1": 205, "symmetry": "Eg", "relative_intensity": null, "raman_active": true, "kinetic_energy": "Y 90%"}, {"frequency_cm-1": 249, "symmetry": "Ag", "relative_intensity": null, "raman_active": true, "kinetic_energy": "Y 92%"}, {"frequency_cm-1": 251, "symmetry": "Au (∥ c)", "relative_intensity": 8, "raman_active": false, "kinetic_energy": "Cr 72%, Y 19%"}, {"frequency_cm-1": 273, "symmetry": "Eg", "relative_intensity": null, "raman_active": true, "kinetic_energy": "O 56%, Y 44%"}, {"frequency_cm-1": 275, "symmetry": "Eu (⊥ c)", "relative_intensity": 26, "raman_active": false, "kinetic_energy": "Cr 43%, O 29%, Y 28%"}, {"frequency_cm-1": 282, "symmetry": "Eg", "relative_intensity": null, "raman_active": true, "kinetic_energy": "Y 61%, O 39%"}, {"frequency_cm-1": 283, "symmetry": "Eu (⊥ c)", "relative_intensity": 39, "raman_active": false, "kinetic_energy": "Cr 36%, Y 34%, O 30%"}, {"frequency_cm-1": 284, "symmetry": "Au (∥ c)", "relative_intensity": 23, "raman_active": false, "kinetic_energy": "Y 55%, O 38%"}, {"frequency_cm-1": 315, "symmetry": "Ag", "relative_intensity": null, "raman_active": true, "kinetic_energy": "O 97%"}, {"frequency_cm-1": 326, "symmetry": "Eu (⊥ c)", "relative_intensity": 28, "raman_active": false, "kinetic_energy": "O 85%"}, {"frequency_cm-1": 343, "symmetry": "Eg", "relative_intensity": null, "raman_active": true, "kinetic_energy": "O 97%"}, {"frequency_cm-1": 360, "symmetry": "Au (∥ c)", "relative_intensity": 4, "raman_active": false, "kinetic_energy": "O 82%, Cr 16%", "motion": "stretches Cr–O"}, {"frequency_cm-1": 363, "symmetry": "Eu (⊥ c)", "relative_intensity": 91, "raman_active": false, "kinetic_energy": "O 66%, Cr 28%", "motion": "stretches Cr–O"}, {"frequency_cm-1": 386, "symmetry": "Au (∥ c)", "relative_intensity": 16, "raman_active": false, "kinetic_energy": "O 88%"}, {"frequency_cm-1": 391, "symmetry": "Ag", "relative_intensity": null, "raman_active": true, "kinetic_energy": "O 98%"}, {"frequency_cm-1": 392, "symmetry": "Eu (⊥ c)", "relative_intensity": 46, "raman_active": false, "kinetic_energy": "O 78%, Cr 18%"}, {"frequency_cm-1": 396, "symmetry": "Ag", "relative_intensity": null, "raman_active": true, "kinetic_energy": "O 94%"}, {"frequency_cm-1": 398, "symmetry": "Eg", "relative_intensity": null, "raman_active": true, "kinetic_energy": "O 97%"}, {"frequency_cm-1": 409, "symmetry": "Au (∥ c)", "relative_intensity": 39, "raman_active": false, "kinetic_energy": "O 64%, Cr 31%"}, {"frequency_cm-1": 412, "symmetry": "Ag", "relative_intensity": null, "raman_active": true, "kinetic_energy": "O 98%"}, {"frequency_cm-1": 419, "symmetry": "Au (∥ c)", "relative_intensity": 47, "raman_active": false, "kinetic_energy": "O 85%"}, {"frequency_cm-1": 447, "symmetry": "Eu (⊥ c)", "relative_intensity": 100, "raman_active": false, "kinetic_energy": "O 75%, Cr 23%"}, {"frequency_cm-1": 471, "symmetry": "Eg", "relative_intensity": null, "raman_active": true, "kinetic_energy": "O 97%"}, {"frequency_cm-1": 476, "symmetry": "Au (∥ c)", "relative_intensity": 4, "raman_active": false, "kinetic_energy": "O 84%", "motion": "stretches Cr–O"}, {"frequency_cm-1": 484, "symmetry": "Eu (⊥ c)", "relative_intensity": 16, "raman_active": false, "kinetic_energy": "O 95%", "motion": "stretches Cr–O"}, {"frequency_cm-1": 505, "symmetry": "Eg", "relative_intensity": null, "raman_active": true, "kinetic_energy": "O 99%", "motion": "stretches Cr–O"}, {"frequency_cm-1": 535, "symmetry": "Au (∥ c)", "relative_intensity": 18, "raman_active": false, "kinetic_energy": "O 97%"}, {"frequency_cm-1": 577, "symmetry": "Eg", "relative_intensity": null, "raman_active": true, "kinetic_energy": "O 99%"}, {"frequency_cm-1": 580, "symmetry": "Eu (⊥ c)", "relative_intensity": 9, "raman_active": false, "kinetic_energy": "O 94%"}, {"frequency_cm-1": 610, "symmetry": "Ag", "relative_intensity": null, "raman_active": true, "kinetic_energy": "O 98%", "motion": "stretches Cr–O"}, {"frequency_cm-1": 634, "symmetry": "Ag", "relative_intensity": null, "raman_active": true, "kinetic_energy": "O 99%", "motion": "stretches Cr–O"}]}, "structure": {"cell": {"a": 9.345, "c": 10.662}, "sites": [["Y", "18f", 0.0426, 0.2676, 0.2017], ["Cr", "3a", 0, 0, 0], ["Cr", "3b", 0, 0, 0.5], ["O", "18f", 0.0279, 0.1841, 0.8868], ["O", "18f", 0.0284, 0.2021, 0.4031]], "relaxed_in": "r²SCAN+U (U = 1 eV on Cr)", "starting_structure": "a calculated one from the Alexandria database"}, "ground_state": {"method": "r²SCAN+U", "program": "dft", "energy_above_hull_meV_per_atom": 30, "magnetic_order": "ferromagnetic", "kind_of_order_is_decided_in_this_method": false}, "notes_on_the_results": {"notes": ["The second strongest line, at 363 cm⁻¹, is 91% as strong as the strongest, so a small error could make them change places.", "The Born charges, as means over directions and each element's atoms, are 3.71 for Y, 3.10 for Cr and −2.37 for O. A line's dipole needn't follow from the mean Born charges, since their principal values run from 2.32 to 3.60 for Cr and from −3.07 to −1.68 for O.", "The remaining notes are on the crystal's structure and ground state.", "The magnetic order is undecided, since the lowest states are too close to rank with confidence."]}, "run_times": {"this_property": ["r²SCAN+U finite-difference Γ-point phonons with their ground state (20 atoms, 54 k-points, spin-polarised): 2.3 min on 16 vCPUs (AMD EPYC).", "r²SCAN+U single point with Berry-phase polarisation (20 atoms, 4×4×4 k-mesh, spin-polarised): 30 s on 4 vCPUs (Intel Xeon).", "r²SCAN+U single point with Berry-phase polarisation, 20 runs (20 atoms, 4×4×4 k-mesh, spin-polarised): 12 to 53 s each on 16 vCPUs, summing to 9.3 min.", "HSE06 single point (20 atoms, 3×3×3 k-mesh, spin-polarised): 18 s on 16 vCPUs (AMD EPYC).", "HSE06 DFPT permittivity and Born charges with their ground state (20 atoms, 3×3×3 k-mesh, further k-points of its own for the field's response, spin-polarised): 2.6 min on 32 vCPUs (AMD EPYC).", "Together these used 4.6 vCPU-hours."]}}